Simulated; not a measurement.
{"formula": "La4BiSb2", "space_group": "I-42d", "property": "Mössbauer parameters", "of": {"nucleus": "121Sb"}, "method": {"name": "r²SCAN+rVV10", "program": "dft", "known_error": "In our tests its isomer shifts missed 16 measured ones by 0.5 mm/s on average, and its quadrupole couplings missed 83 measured ones of various elements, three of them Sb's, by 10% in the median."}, "notes": ["The parameters are for atoms at rest. Velocities are for the γ ray of 37.13 keV. The coupling is eQVzz, for the ground level's tabulated quadrupole moment Q of −543 mb (Stone, IAEA, INDC(NDS)-0833, 2021).", "The hyperfine field rests on the calculated magnetic order, leaves out its orbital and dipolar parts, and isn't given as a value. At Sb in Pd₂MnSb it was 15% too large (Phys. Rev. C 13, OSTI 7362589).", "The isomer shift is against InSb, from the density at the nucleus by a straight line that is fitted to the measured shifts of 16 sites. In our tests that line put InSb itself at +0.47 mm/s, and not at zero. How well it ranks similar crystals hasn't been tested.", "Spin–orbit coupling is left out, which can move the gradients at and beside Bi and Sb. In our tests it moved some heavy elements' by next to nothing, and Bi's in Bi₂Se₃ by over half.", "The gradients are those of the magnetic state, whose order, uneven filling of the orbitals or slight distortion can give a site a gradient or an asymmetry that the structure's symmetry forbids."], "caution": "The crystal's structure or ground state is in some doubt; see the notes after the results.", "structure": {"cell": {"a": 9.748, "c": 9.721}, "sites": [["La", "16e", 0.0706, 0.1762, 0.308], ["Bi", "4a", 0, 0, 0], ["Sb", "8d", 0.3718, 0.25, 0.125]], "relaxed_in": "r²SCAN+rVV10", "starting_structure": "a calculated one from the Alexandria database"}, "values": {"sites": {"Sb": {"isomer_shift_mm_per_s": 1.27, "quadrupole_coupling_mm_per_s": -3.16, "Vzz_1e21_V_per_m2": 7.22, "asymmetry": 0.25, "Vzz_axis": "at right angles to c", "contact_hyperfine_field_T": null}}}, "ground_state": {"method": "r²SCAN+rVV10", "program": "dft", "energy_above_hull_meV_per_atom": 10, "magnetic_order": "ferromagnetic", "kind_of_order_is_decided_in_this_method": false}, "notes_on_the_results": {"notes": ["At Sb the calculation gives a contact hyperfine field of −3.0 T, counted as positive along the crystal's net spin moment.", "By Löwdin's projections, Sb's valence shell holds 1.51 s and 3.79 p electrons, of which the p orbital along the axis of Vzz holds 1.26 electrons, and the two across it 1.27 each on average. These counts move charge from anions to cations, so they compare only between sites with like neighbours, and to about 0.03 electron. In our tests an imbalance of under 0.2 electron followed the gradient poorly. In a few test crystals an s electron was worth about −19 mm/s of shift, and a p electron +1.", "The remaining notes are on the crystal's structure and ground state.", "The magnetic order is undecided, since the lowest states are too close to rank with confidence. DFT often gives a metal weak moments that the real one lacks, so this one's may not be real."]}, "run_times": {"this_property": ["r²SCAN+rVV10 single point with electric field gradients, 2 runs (14 atoms, spin-polarised): 98 s (192 k-points) and 2.6 min (8×8×8 k-mesh) on 16 vCPUs (AMD EPYC).", "r²SCAN+rVV10 single point (14 atoms, 192 k-points, spin-polarised): 1.9 min on 16 vCPUs (AMD EPYC).", "Together these used 99 vCPU-minutes."]}}